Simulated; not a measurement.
{"film": "NiSi2", "face": "NiSi₂(111)", "precursor": "Ni(dmap)2", "co_reactants": ["SiH3N(CH3)2"], "abbreviations": {"Hdmap": "1-dimethylamino-2-propanol, C5H13NO", "dmap": "1-dimethylamino-2-propoxide, C5H12NO"}, "about": "A calculated cycle of thermal atomic layer deposition (ALD), in growth on one face of the film itself, so it says nothing of nucleation on another material. Its values are calculated, and use a measurement only where they say so. The precursor and the process may never have been tried, and volatility wasn't calculated. * marks an adsorbed species, (g) a gas and (s) a solid. Formulas show which atoms are joined, and no multiple bonds.", "caveat": "In rev-vdW-DF2's tests of this slab with Cl, CO and an adatom, a finer k-mesh than the energies' moved an energy of adsorption by up to 0.02 eV (2.5%), a wider cell (where the site was the same) by 0.009 eV (1.1%), and more held layers by 0.01 eV (1.2%), where the percentages are of those energies' mean size.", "series": ["Thermal ALD on NiSi₂(111) with SiH3N(CH3)2, in which the metal's precursor changes", "Thermal ALD on NiSi₂(111) from Ni(dmap)2, in which the co-reactant changes", "Thermal ALD from Ni(dmap)2 and SiH3N(CH3)2, in which the film or its face changes"], "conditions": "Ni(dmap)2 at 10 Pa for 2 s, then SiH3N(CH3)2 at 100 Pa for 10 s, each followed by 5 s in vacuum.", "method": {"slab": "The slab was cut from the crystal at rev-vdW-DF2's lattice (a = 5.437 Å), and is 10.9 Å thick, with its lowest 50% of atoms held and Si outermost. In rev-vdW-DF2 it had the lowest surface energy of 18 endings of 9 low-index faces that aren't polar, each in its smallest cell, at chemical potentials midway between those of the film's equilibria with its two neighbouring solids.", "dft": "Plane-wave PAW DFT in our DFT code. Each adsorbed fragment and each step was calculated alone on a slab about 11 to 14 Å wide. Learned potentials proposed poses and paths, and rev-vdW-DF2 gave the structures and the adsorbates' harmonic vibrations. r²SCAN+rVV10, optB88-vdW and RPBE are single points on those. optB88-vdW is close kin to rev-vdW-DF2, so their agreement shows little. RPBE has no dispersion, and can leave a molecule unbound on those structures, which acts as a false barrier to its landing, so its kinetics means little for bulky precursors.", "network": "The steps were listed by rule: the loss of each ligand, the scissions of small fragments, chosen transfers of H and of ligands, and the ways to volatile products. A step outside that list may be faster. A metal complex or silane that any of our cycles doses is taken only in the pose in which it lands, even where a step makes it on the face. Some have a form that is lower by 0.2 to about 2 eV, so such a step can be far too slow. A larger ligand breaks down only by the one or two routes that a rough search with the learned potential PET-MAD found easiest, and takes H in one order. That choice matters: for one Ru precursor, adding other cycles' carbon fragments cut the growth 7 to 600 times, and the precursor's own deposition thousands of times.", "rates": "Harmonic transition-state theory, on the adsorbates' own modes less a saddle's lowest, with those under 50 cm⁻¹ raised to that, and ideal gases with their full entropy. There's no tunnelling, and equivalent paths count once. Diffusion and a molecule's landing in its adsorbed state are assumed to have no barrier. An atom joins or leaves a solid, with no barrier, as a bare adatom. On a flat face a lone one usually lies well above the solid, so the last ligand may leave more easily at a real step or island. A metal atom can also do so with one of the face's O, as at a kink, and in a further run with one halogen. Either can give etching, which may or may not be real. Where DFT's layers of a compound film's own elements, or of Al or Zn, gather into islands, atoms also pass straight between those and the solids, which can speed etching as well as growth, though a step's values are a lone adatom's. Other atoms first have to leave theirs.", "simulation": "Our own mean-field rate equations, with 15 sites a nm² and nothing fitted to measurements, ran from the clean face for up to 100 cycles. Residues can go on building up for thousands, so even a growth that isn't marked as still changing may later fall, or stop. By-products never return, one with a metal, Si or B but no C or H leaves no faster than its vapour pressure in that functional allows (where it isn't also a reactant, and the calculated solids and 100 Pa of O2 can make it up; RPBE's is often many powers of ten above the others', and can give false etching), and the face keeps its structure. In a cycle, residues stay on top and block the face, and a solid that their chemical potentials favour is only noted. The precursor was also run by itself, on the steps that all its cycles on this face share, and once more with its metal's carbides, nitrides, oxides and phosphides free to grow and one atomic layer of the film within reach. Any carbon of its own can also become graphite, with no barrier, in a third such run, and in no other. In those three its own O, and its N except on a nitride, are crowded as its other fragments are. No other solid has a surface of its own, so the model can miss the growth of an oxide that ends a real window. The cycles ended sooner only where they repeated exactly, or were very slow to integrate. Any others are marked as still changing if their deposit varied by over 5% plus 0.005 atoms a nm² in the last 30, unless they swing. A swing's mean can depend on the time steps. The metal and each calculated compound of the film's two elements can grow, with no barrier to nucleation or to mixing, though a bare metal atom reaches a compound only through its pure solid, and one atomic layer of the earlier film can react in each cycle, or in the whole of a reactant's run by itself. Many windows rest on that depth. Si or B that nothing takes up stays adsorbed, so its dose limits itself by assumption. Bare foreign adatoms that are under 1e-20 a site name no solid, unless the face also holds islands of them, or bare carbon chains.", "crowding": "A fragment's binding weakens as in DFT's layers of it, or of one with the same two or more atoms other than H, and steeply beyond the densest, which a small cell can make too sharp for a large ligand. Any other, and NH3, is raised by the layer's spreading pressure times its van der Waals footprint, and if it's volatile by at most its binding. Any attraction in DFT's layers is left out, unless single atoms gather into islands. A gas with a calculated vapour pressure counts as volatile above 1e-4 Pa, a sharp switch that can itself start or stop the growth. Only this cycle's own layers lend their curves, so another cycle on this face may crowd the same fragment differently. A molecule that may lie on top of the layer takes almost no room, so one that evaporates slowly can pile up past a layer. A metal complex's saddle is raised as its reactants are, and any other by the mean of its two sides. There are no hydrogen bonds between unlike species, so NH3 and H2O are hindered too much. In 5678 of our rev-vdW-DF2 calculations of a fragment or a saddle in a layer of another, made after this rule was chosen, the mean rise was 0.52 eV, and 0.80 eV by this rule, whose mean error was 0.50 eV (77% of the rises' mean size). 40% of those layers were of O, CO, Cl or F, and 75% on pure metals. A full layer can jam, since a step's products need their whole size in it, which can give a false lack of growth. Growth can be very sensitive to those sizes: making one residue 7% smaller cut one cycle's a hundredfold, and giving fragments that differ only in H their own sizes, in place of one, moved some onsets by over 200 K, in several functionals alike. The model also assumes that H crowds only H, that bare metal atoms crowd only each other, that a co-reactant's own O, N, halogen, Si, B, Al or Zn species crowd only each other (but for O beside a halide or oxide precursor), and that all the rest crowd each other. In DFT's layers those groups do crowd each other. The assumption stands in for a real layer's defects and for reactions on top of it, so the groups' amounts can add up to more than a real face holds. One further run has a single group. Where a layer was calculated in two cells, and its lone fragment binds more strongly in the wider one than in the narrower, that gain is left out, as is any smaller repulsion."}, "checks_against_measurements": ["This model missed our pass mark against published processes (70% of each outcome right, and temperatures within 50 K, better than guessing their median and 75% in order). So did an earlier version, whose cases guided its changes. It ran at its own doses, on flat faces, and is fitted to no case, but wasn't built blind to any. Growth counted, self-limited or not, at any temperature that the paper tried, unless one foreign solid stayed favoured. The figures are rev-vdW-DF2's. Its new cases are too few for a pass. Of 6 processes that grew the metal, it grew it in 3, but all of those are just old cases with one more dose. In 6 that grew an oxide or a nitride, it grew no metal, but nothing else either. For 7 precursors, its temperatures of decomposition were a mean 219 K from the published ones (42% of the absolute temperature; +162 K with its sign), or 120 K (23%; +40 K) if their carbon can become graphite, against 85 K for guessing their median. Many of the published ones are only upper bounds, and one is disputed. On the old cases, which are no test of the changes, it grew the metal in 19 of the 24 that did (RPBE in 4, and rev-vdW-DF2 in 2 if every adsorbate crowds every other), and wrongly in 3 of the 11 that didn't. It was off by 78 K (16%; +58 K) in 18 lowest reported temperatures of growth, against 47 K for guessing, and by 267 K (50%; +255 K) in 8 of decomposition, or 126 K (24%; +37 K) with graphite, against 86 K. Temperatures outside 50 to 650 °C count as those ends, and without graphite 9 of the 15 precursors didn't decompose below 650 °C. Most of the processes that grew the metal burn the ligands of Ru, Rh or Ir, and none confirms the model's growth from a chloride, or of a silicide or an aluminide.", "Against the tabulated enthalpies of 26 whole reactions of 12 precursors (halides, carbonyls and RuO₄), for each molecule of precursor, the mean absolute error was 1.57 eV (47% of the mean size) in rev-vdW-DF2, 1.59 (47%) in r²SCAN+rVV10, 1.94 (57%) in optB88-vdW and 1.76 (52%) in RPBE. Every one was too far uphill in every method, so the methods' spread doesn't show this error. VASP repeated three of them in all but RPBE, and was a further 0.05 to 0.36 eV uphill (2% to 13% of the error). In rev-vdW-DF2, 93 differences between them of over 0.3 eV (5.1 on average) were 15% off, and 95% had the right sign. So rev-vdW-DF2 missed our pass mark (0.5 eV and 15%). For 3 that burn two precursors' ligands, the mean absolute error was 5.53 eV (8.9% of the mean size) in rev-vdW-DF2, 4.46 (7.1%) in r²SCAN+rVV10, 5.67 (9.1%) in optB88-vdW and 4.88 (7.8%) in RPBE. So rev-vdW-DF2 missed our pass mark (the same).", "Against 15 barriers of small molecules on Ru, Rh, Ir and NiAl, derived from measurements (three are those of functionals that match molecular beams, one of them RPBE), the mean absolute error was 0.41 eV (46% of the mean size) in rev-vdW-DF2, 0.50 (55%) in r²SCAN+rVV10, 0.35 (39%) in optB88-vdW and 0.16 (18%) in RPBE. On average rev-vdW-DF2 put the 7 from the gas 0.56 eV (77%) too low, the 5 splittings on the surface 0.29 eV (31%) too low and the 3 recombinations 0.28 eV (22%) too high. In rev-vdW-DF2, 29 differences between them of over 0.2 eV (0.87 on average) were 58% off, and 86% had the right sign. So rev-vdW-DF2 missed our pass mark (0.2 eV and 25%, with differences under 50% off and 85% right in sign). RPBE met it. Trends between faces are barely tested. No measured case had a halogen, a precursor or a large ligand, or was on Mo or a silicide.", "Against 9 binding energies of H, O and small molecules on Ru, Rh and Ir, derived from measurements, the mean absolute error was 0.33 eV (29% of the mean size) in rev-vdW-DF2, 0.49 (43%) in r²SCAN+rVV10, 0.33 (29%) in optB88-vdW and 0.29 (25%) in RPBE. In rev-vdW-DF2, all of them were too strong. RPBE's error is mostly that of NH₃ and two alkanes, which it binds too weakly or not at all. In rev-vdW-DF2, 7 differences between them of over 0.2 eV (0.61 on average) were 25% off, and 100% had the right sign. So rev-vdW-DF2 missed our pass mark (0.2 eV and 25%, with differences under 50% off and 85% right in sign). Trends between faces are barely tested. No measured case had a halogen, a precursor or a large ligand, or was on Mo or a compound."], "this_network": {"fragments": 89, "steps": {"with a saddle": 131, "with no saddle on their lowest proposed path": 5, "with an estimated top": 4, "dropped, since a fragment of theirs falls apart by itself": 1}, "layers": 21}, "how_steps_are_given": "Each functional's list is the reaction energy and the barrier (electronic, in eV), and log10 of the rate constant per second at 200, 300 and 400 °C. All are for the bare face, and count from reactants that lie apart, so crowding changes them. A rate is the constant times each reactant's coverage, and a landing's is for one site at its dose's pressure. The bonds and the prefactor are rev-vdW-DF2's, and the prefactor goes with the electronic barrier at 300 °C. The lists of fastest steps rank only scissions, chosen transfers and desorption, and not additions or most other reverse steps, which may be faster.", "cycle": {"simulation": "rev-vdW-DF2's at 400 °C", "outcome": "no growth of NiSi2, with solid SiO2 favoured", "route": "A closed route for one unit of film, which doesn't run at any useful rate. It's pieced together from the commonest steps in any of that simulation's cycles, with a preference for taking up a co-reactant and for ordinary by-products.", "net": {"reaction": "Ni(dmap)2(g) + 2 SiH3N(CH3)2(g) → NiSi2(s) + CH3N(CH3)CH2C(CH3)O(g) + CH3CHCH2(g) + 3 CH3NCH2(g) + 4 H2(g) + H2O(g)", "electronic energy, and free energy at 200, 300 and 400 °C with each gas at 1 bar, in eV": {"rev-vdW-DF2": [3.08, -2.81, -3.88, -4.95], "r²SCAN+rVV10": [3.78, -2.11, -3.17, -4.24], "optB88-vdW": [3.46, -2.43, -3.49, -4.57], "RPBE": [1.57, -4.32, -5.39, -6.46]}, "agreement": "The functionals agree on the sign at 300 °C, where they differ by up to 2.22 eV, or 56% of its mean size.", "by_other_methods": {"about": "Enthalpy at 298 K, partly from measurement. The gases and the solid's free atoms are in each method, in Gaussians, with rev-vdW-DF2's vibrations. The atoms condense by their elements' measured enthalpies of sublimation (CRC Handbook, 2000), and a compound forms from its elements in rev-vdW-DF2. It has no spin–orbit coupling, whose lowering of a heavy atom would put deposition further downhill. No rate or simulation uses it. Against the tabulated enthalpies of 12 reductions of gaseous halides and oxides by H₂, the mean absolute error was 0.46 eV (20% of the mean size) in ωB97M-V, 0.55 (23%) in ωB97M(2) and 0.35 (15%) in CCSD(T). So ωB97M-V missed our pass mark (0.5 eV and 15%). On the 26 reactions by which the slabs' methods were checked, the mean absolute error was 0.72 eV (21% of the mean size) in ωB97M-V, 0.85 (25%) in ωB97M(2) and 0.32 (9.4%) in CCSD(T). On the 3 that burn ligands, the mean absolute error was 1.68 eV (2.7% of the mean size) in ωB97M-V, 1.68 (2.7%) in ωB97M(2) and 0.32 (2.1%) in CCSD(T) (on the 1 that gave a value). No scored case had Rh or Ir. The double hybrid ωB97M(2) can break down on Ni and Co complexes: it gives 4.0 eV for Ni(CO)4 → Ni + 4 CO, over twice CCSD(T)'s 1.9. No scored case had Co.", "enthalpy_at_25_°C_eV": {"CCSD(T)": 2.93, "ωB97M-V": 2.61, "ωB97M(2)": 3.53}}}, "doses": [{"dose": "Ni(dmap)2", "sum": "Ni(dmap)2(g) + 2 Si* → NiSi2(s) + CH3N(CH3)CH2C(CH3)O(g) + CH3CHCH2(g) + CH3NCH2(g) + H2(g) + O*", "steps": [{"step": "Ni(dmap)2(g) → Ni(dmap)2*", "rev-vdW-DF2": [-1.5, 0.0, 3.7, 3.7, 3.6], "r²SCAN+rVV10": [-1.72, 0.0, 3.7, 3.7, 3.6], "optB88-vdW": [-1.69, 0.0, 3.7, 3.7, 3.6], "RPBE": [0.05, 0.05, -3.4, -3.0, -2.7]}, {"step": "Ni(dmap)2* → Ni(CH3N(CH3)CH2C(CH3)O)(dmap)* + H*", "note": "Its top isn't a converged saddle, but is held where a learned potential's was.", "rev-vdW-DF2": [-1.56, 0.63, 9.0, 9.9, 10.6], "r²SCAN+rVV10": [-1.64, 0.41, 11.4, 11.9, 12.3], "optB88-vdW": [-1.55, 0.57, 9.7, 10.5, 11.0], "RPBE": [-0.99, 0.69, 8.4, 9.4, 10.1], "log10_prefactor": 15.5}, {"step": "Ni(CH3N(CH3)CH2C(CH3)O)(dmap)* → Ni(dmap)* + CH3N(CH3)CH2C(CH3)O*", "rev-vdW-DF2": [-1.32, 9.0, 9.7, 10.2], "r²SCAN+rVV10": [-1.32, 0.45, 8.2, 9.0, 9.6], "optB88-vdW": [-1.23, 0.39, 8.9, 9.6, 10.1], "RPBE": [-1.33, 0.4, 8.7, 9.5, 10.0], "bonds_at_the_saddle": "Ni–O 2.02 Å", "log10_prefactor": 13.0}, {"step": "Ni(dmap)* → Ni* + dmap*", "note": "Its lowest proposed path had no saddle. Any further barrier is the height of a pose on that path over the lowest one.", "rev-vdW-DF2": [0.15, 0.58, 8.5, 9.6, 10.4], "r²SCAN+rVV10": [0.15, 0.64, 7.9, 9.1, 10.0], "optB88-vdW": [0.18, 0.56, 8.7, 9.8, 10.6], "RPBE": [0.2, 0.3, 10.8, 11.3, 11.6], "log10_prefactor": 14.7}, {"step": "dmap* → CH3N(CH3)CHCH(CH3)O* + H*", "rev-vdW-DF2": [0.61, 1.4, 1.0, 3.3, 5.0], "r²SCAN+rVV10": [0.58, 1.5, 0.0, 2.5, 4.3], "optB88-vdW": [0.56, 1.38, 1.2, 3.6, 5.2], "RPBE": [0.48, 1.07, 4.5, 6.3, 7.5], "bonds_at_the_saddle": "C–H 2.03 Å", "log10_prefactor": 15.7}, {"step": "CH3N(CH3)CHCH(CH3)O* → CH3N(CH2)CHCH(CH3)O* + H*", "note": "Its lowest proposed path had no saddle. Any further barrier is the height of a pose on that path over the lowest one.", "rev-vdW-DF2": [-0.25, 0.82, 5.1, 6.5, 7.5], "r²SCAN+rVV10": [-0.42, 0.79, 5.4, 6.8, 7.8], "optB88-vdW": [-0.24, 0.83, 4.9, 6.4, 7.5], "RPBE": [-0.11, 0.89, 4.4, 6.0, 7.1], "log10_prefactor": 13.7}, {"step": "CH3N(CH2)CHCH(CH3)O* → CH3CH(O)CHN(CH2)CH2* + H*", "rev-vdW-DF2": [-0.01, 0.86, 4.3, 5.7, 6.7], "r²SCAN+rVV10": [-0.05, 0.83, 4.6, 5.9, 6.8], "optB88-vdW": [-0.05, 0.85, 4.4, 5.8, 6.7], "RPBE": [0.04, 0.94, 3.5, 5.0, 6.1], "bonds_at_the_saddle": "C–H 1.86 Å", "log10_prefactor": 13.2}, {"step": "CH3CH(O)CHN(CH2)CH2* → CH3CHCHN(CH2)CH2* + O*", "rev-vdW-DF2": [0.14, 1.05, 2.9, 4.8, 6.2], "r²SCAN+rVV10": [0.13, 1.07, 2.7, 4.7, 6.0], "optB88-vdW": [0.09, 1.04, 3.0, 4.9, 6.2], "RPBE": [0.03, 1.2, 1.3, 3.5, 5.0], "bonds_at_the_saddle": "C–O 2.02 Å", "log10_prefactor": 14.1}, {"step": "CH3N(CH3)CH2C(CH3)O* → CH3N(CH3)CH2C(CH3)O(g)", "rev-vdW-DF2": [1.9, 1.9, 1.4, 4.7, 7.0], "r²SCAN+rVV10": [2.09, 2.09, -0.7, 3.0, 5.6], "optB88-vdW": [2.01, 2.01, 0.3, 3.8, 6.2], "RPBE": [0.32, 0.32, 13.0, 13.1, 13.1], "log10_prefactor": 21.4}, {"step": "CH3CHCHN(CH2)CH2* → CH2CHCHN(CH2)CH2* + H*", "rev-vdW-DF2": [0.62, 1.22, 1.5, 3.6, 5.0], "r²SCAN+rVV10": [0.58, 1.3, 0.7, 2.9, 4.4], "optB88-vdW": [0.56, 1.2, 1.8, 3.7, 5.1], "RPBE": [0.68, 1.16, 2.2, 4.1, 5.4], "bonds_at_the_saddle": "C–H 1.65 Å", "log10_prefactor": 14.3}, {"step": "CH2CHCHN(CH2)CH2* → CH2NCH2* + CH2CHCH*", "rev-vdW-DF2": [0.0, 1.41, -0.2, 2.2, 4.0], "r²SCAN+rVV10": [-0.12, 1.51, -1.4, 1.3, 3.1], "optB88-vdW": [-0.03, 1.39, 0.0, 2.4, 4.1], "RPBE": [-0.05, 1.33, 0.6, 2.9, 4.5], "bonds_at_the_saddle": "C–N 2.02 Å", "log10_prefactor": 14.6}, {"step": "CH2NCH2* + H* → CH3NCH2*", "rev-vdW-DF2": [-0.17, 0.61, 7.0, 8.1, 8.9], "r²SCAN+rVV10": [0.0, 0.78, 5.1, 6.5, 7.5], "optB88-vdW": [-0.22, 0.59, 7.2, 8.2, 9.0], "RPBE": [-0.42, 0.47, 8.4, 9.3, 9.9], "bonds_at_the_saddle": "C–H 1.77 Å", "log10_prefactor": 13.4}, {"step": "CH2CHCH* + H* → CH3CHCH*", "rev-vdW-DF2": [-0.1, 0.98, 2.8, 4.6, 5.9], "r²SCAN+rVV10": [0.04, 1.16, 0.9, 3.0, 4.5], "optB88-vdW": [-0.08, 1.03, 2.3, 4.2, 5.5], "RPBE": [-0.33, 1.03, 2.3, 4.2, 5.5], "bonds_at_the_saddle": "C–H 1.74 Å", "log10_prefactor": 13.2}, {"step": "CH3CHCH* + H* → CH3CHCH2*", "rev-vdW-DF2": [-0.3, 1.04, 1.2, 3.0, 4.3], "r²SCAN+rVV10": [-0.2, 1.16, -0.1, 1.9, 3.4], "optB88-vdW": [-0.26, 1.16, -0.1, 1.9, 3.4], "RPBE": [-0.08, 1.38, -2.4, 0.0, 1.7], "bonds_at_the_saddle": "C–H 1.70 Å", "log10_prefactor": 12.2}, {"step": "CH3CHCH2* → CH3CHCH2(g)", "rev-vdW-DF2": [1.07, 1.07, 7.2, 9.0, 10.3], "r²SCAN+rVV10": [1.23, 1.23, 5.4, 7.6, 9.1], "optB88-vdW": [1.1, 1.1, 6.8, 8.7, 10.1], "RPBE": [0.33, 0.33, 13.0, 13.1, 13.1], "log10_prefactor": 18.4}, {"step": "CH3NCH2* → CH3NCH2(g)", "rev-vdW-DF2": [1.36, 1.36, 3.8, 6.1, 7.8], "r²SCAN+rVV10": [1.5, 1.5, 2.3, 4.9, 6.7], "optB88-vdW": [1.41, 1.41, 3.2, 5.7, 7.4], "RPBE": [0.59, 0.59, 11.9, 12.9, 13.1], "log10_prefactor": 18.1}, {"step": "2 H* → H2*", "rev-vdW-DF2": [0.52, 1.32, 0.0, 2.3, 3.9], "r²SCAN+rVV10": [0.79, 1.58, -2.8, 0.0, 1.9], "optB88-vdW": [0.54, 1.36, -0.5, 1.9, 3.5], "RPBE": [0.45, 1.36, -0.5, 1.9, 3.5], "bonds_at_the_saddle": "H–H 1.08 Å", "log10_prefactor": 13.9}, {"step": "H2* → H2(g)", "rev-vdW-DF2": [0.05, 0.05, 11.3, 11.2, 11.1], "r²SCAN+rVV10": [0.04, 0.04, 11.4, 11.3, 11.2], "optB88-vdW": [0.06, 0.06, 11.1, 11.1, 11.0], "RPBE": [-0.02, 0.0, 12.0, 11.8, 11.6], "log10_prefactor": 11.6}, {"step": "Ni* → Ni(s)", "reaction_energy_eV": {"rev-vdW-DF2": 0.28, "r²SCAN+rVV10": 0.28, "optB88-vdW": 0.23, "RPBE": 0.4}}, {"step": "1/2 Ni(s) + Si* → 1/2 NiSi2(s)", "times": "2", "reaction_energy_eV": {"rev-vdW-DF2": -0.59, "r²SCAN+rVV10": -0.73, "optB88-vdW": -0.47, "RPBE": -0.49}}]}, {"dose": "SiH3N(CH3)2", "sum": "2 SiH3N(CH3)2(g) + O* → 2 CH3NCH2(g) + 3 H2(g) + H2O(g) + 2 Si*", "steps": [{"step": "SiH3N(CH3)2(g) → SiH3N(CH3)2*", "times": "2", "rev-vdW-DF2": [-0.93, 0.0, 5.0, 4.9, 4.9], "r²SCAN+rVV10": [-1.06, 0.0, 5.0, 4.9, 4.9], "optB88-vdW": [-0.97, 0.0, 5.0, 4.9, 4.9], "RPBE": [0.16, 0.16, -2.8, -2.2, -1.8]}, {"step": "SiH3N(CH3)2* → SiH2N(CH3)2* + H*", "times": "2", "rev-vdW-DF2": [-0.44, 0.28, 9.4, 9.8, 10.1], "r²SCAN+rVV10": [-0.59, 0.29, 9.2, 9.7, 10.0], "optB88-vdW": [-0.43, 0.33, 8.9, 9.4, 9.7], "RPBE": [-0.47, 0.32, 8.9, 9.4, 9.8], "bonds_at_the_saddle": "Si–H 1.58 Å", "log10_prefactor": 12.2}, {"step": "SiH2N(CH3)2* → N(CH3)2* + SiH2*", "times": "2", "rev-vdW-DF2": [0.02, 0.31, 10.6, 11.1, 11.5], "r²SCAN+rVV10": [0.0, 0.32, 10.5, 11.0, 11.4], "optB88-vdW": [0.05, 0.33, 10.4, 10.9, 11.4], "RPBE": [-0.12, 0.3, 10.7, 11.2, 11.6], "bonds_at_the_saddle": "N–Si 2.97 Å", "log10_prefactor": 13.8}, {"step": "N(CH3)2* → CH3NCH2* + H*", "times": "2", "rev-vdW-DF2": [0.59, 0.97, 3.5, 5.1, 6.2], "r²SCAN+rVV10": [0.58, 1.0, 3.2, 4.8, 6.0], "optB88-vdW": [0.56, 0.99, 3.3, 4.9, 6.0], "RPBE": [0.62, 1.03, 2.8, 4.5, 5.7], "bonds_at_the_saddle": "C–H 1.82 Å", "log10_prefactor": 13.6}, {"step": "CH3NCH2* → CH3NCH2(g)", "times": "2", "values": "as above"}, {"step": "SiH2* → SiH* + H*", "times": "2", "rev-vdW-DF2": [-0.1, 0.39, 9.5, 10.1, 10.5], "r²SCAN+rVV10": [-0.14, 0.42, 9.1, 9.8, 10.3], "optB88-vdW": [-0.12, 0.42, 9.2, 9.9, 10.3], "RPBE": [-0.13, 9.7, 10.3, 10.7], "bonds_at_the_saddle": "Si–H 1.98 Å", "log10_prefactor": 13.5}, {"step": "SiH* → Si* + H*", "times": "2", "note": "Its lowest proposed path only rose, with no saddle, so the barrier is a lower bound for that path.", "rev-vdW-DF2": [-0.28, 0.14, 11.8, 12.0, 12.2], "r²SCAN+rVV10": [-0.3, 0.19, 11.3, 11.6, 11.8], "optB88-vdW": [-0.32, 0.14, 11.8, 12.0, 12.2], "RPBE": [-0.33, 0.14, 11.8, 12.0, 12.1], "log10_prefactor": 13.2}, {"step": "2 H* → H2*", "times": "3", "values": "as above"}, {"step": "H2* → H2(g)", "times": "3", "values": "as above"}, {"step": "H* + O* → OH*", "rev-vdW-DF2": [-0.78, 0.72, 5.7, 6.9, 7.8], "r²SCAN+rVV10": [-0.86, 0.81, 4.8, 6.1, 7.1], "optB88-vdW": [-0.68, 0.81, 4.7, 6.1, 7.1], "RPBE": [-0.75, 0.88, 4.0, 5.5, 6.6], "bonds_at_the_saddle": "O–H 1.48 Å", "log10_prefactor": 13.3}, {"step": "OH* + H* → H2O*", "rev-vdW-DF2": [1.16, 1.65, -4.2, -1.2, 0.8], "r²SCAN+rVV10": [1.35, 1.85, -6.3, -3.0, -0.6], "optB88-vdW": [1.26, 1.77, -5.5, -2.4, -0.1], "RPBE": [1.13, 1.73, -5.1, -2.0, 0.2], "bonds_at_the_saddle": "O–H 1.32 Å", "log10_prefactor": 13.2}, {"step": "H2O* → H2O(g)", "rev-vdW-DF2": [0.26, 0.26, 12.7, 13.0, 13.1], "r²SCAN+rVV10": [0.35, 0.35, 11.8, 12.2, 12.5], "optB88-vdW": [0.25, 0.25, 12.9, 13.1, 13.1], "RPBE": [-0.05, 0.0, 13.0, 13.1, 13.1], "log10_prefactor": 15.3}]}]}, "competing_reactions": {"fastest_steps_of_each_reactant_and_ligand": {"Ni(dmap)2*": [{"step": "Ni(dmap)2* → Ni(CH3N(CH3)CH2C(CH3)O)(dmap)* + H*", "values": "as above"}, {"step": "Ni(dmap)2* → Ni(dmap)* + dmap*", "rev-vdW-DF2": [-3.48, 0.68, 6.1, 7.3, 8.2], "r²SCAN+rVV10": [-3.6, 0.48, 8.3, 9.1, 9.7], "optB88-vdW": [-3.34, 0.61, 6.8, 7.9, 8.7], "RPBE": [-3.08, 0.76, 5.3, 6.6, 7.6], "bonds_at_the_saddle": "Ni–N 2.08 Å", "log10_prefactor": 13.3}, {"step": "Ni(dmap)2* → Ni(dmap)2(g)", "rev-vdW-DF2": [1.5, 1.5, 3.5, 6.0, 7.8], "r²SCAN+rVV10": [1.72, 1.72, 1.2, 4.1, 6.2], "optB88-vdW": [1.69, 1.69, 1.5, 4.4, 6.4], "RPBE": [-0.05, 0.0, 13.0, 13.1, 13.1], "log10_prefactor": 19.3}], "SiH3N(CH3)2*": [{"step": "SiH3N(CH3)2* → SiH3N(CH3)2(g)", "rev-vdW-DF2": [0.93, 0.93, 9.1, 10.6, 11.6], "r²SCAN+rVV10": [1.06, 1.06, 7.8, 9.5, 10.7], "optB88-vdW": [0.97, 0.97, 8.7, 10.3, 11.4], "RPBE": [-0.16, 0.0, 13.0, 13.1, 13.1], "log10_prefactor": 18.8}, {"step": "SiH3N(CH3)2* → SiH2N(CH3)2* + H*", "values": "as above"}, {"step": "SiH3N(CH3)2* → N(CH3)2* + SiH3*", "note": "Its top isn't a converged saddle, but is held where a learned potential's was.", "rev-vdW-DF2": [-0.47, 0.41, 9.1, 9.7, 10.1], "r²SCAN+rVV10": [-0.55, 0.43, 8.9, 9.5, 10.0], "optB88-vdW": [-0.5, 0.45, 8.7, 9.4, 9.8], "RPBE": [-0.7, 0.4, 9.2, 9.8, 10.2], "log10_prefactor": 13.3}], "dmap*": [{"step": "dmap* → CH3N(CH3)CHCH(CH3)O* + H*", "values": "as above"}, {"step": "dmap* → CH3N(CH3)CH2C(CH3)O* + H*", "rev-vdW-DF2": [0.61, 1.6, -1.9, 0.8, 2.7], "r²SCAN+rVV10": [0.63, 1.58, -1.7, 0.9, 2.8], "optB88-vdW": [0.57, 1.58, -1.8, 0.9, 2.8], "RPBE": [0.76, 1.6, -1.9, 0.8, 2.7], "bonds_at_the_saddle": "C–H 2.25 Å", "log10_prefactor": 14.8}]}, "the_precursor_alone": {"about": "One dose and purge of the precursor on the clean face at 400 °C, in rev-vdW-DF2's simulation.", "gases_given_off_less_taken_up_per_nm2": {"H2(g)": 11, "CH3NCH2(g)": 10, "Ni(dmap)2(g)": -10, "CH3N(CH3)CH2C(CH3)O(g)": 10, "CH3CHCH2(g)": 9.8, "C2H2(g)": 0.2, "C2H4(g)": 0.029}, "left_on_each_nm2": {"O*": 10, "CH2CHCH*": 0.27}, "one_of_its_routes": "1/3 NiSi2(s) + Ni(dmap)2(g) → 2/3 Ni2Si(s) + CH3N(CH3)CH2C(CH3)O(g) + CH3CHCH2(g) + CH3NCH2(g) + H2(g) + O*", "steps": [{"step": "Ni(dmap)2(g) → Ni(dmap)2*", "values": "as above"}, {"step": "Ni(dmap)2* → Ni(CH3N(CH3)CH2C(CH3)O)(dmap)* + H*", "values": "as above"}, {"step": "Ni(CH3N(CH3)CH2C(CH3)O)(dmap)* → Ni(dmap)* + CH3N(CH3)CH2C(CH3)O*", "values": "as above"}, {"step": "Ni(dmap)* → Ni* + dmap*", "values": "as above"}, {"step": "dmap* → CH3N(CH3)CHCH(CH3)O* + H*", "values": "as above"}, {"step": "CH3N(CH3)CHCH(CH3)O* → CH3N(CH2)CHCH(CH3)O* + H*", "values": "as above"}, {"step": "CH3N(CH2)CHCH(CH3)O* → CH3CH(O)CHN(CH2)CH2* + H*", "values": "as above"}, {"step": "CH3CH(O)CHN(CH2)CH2* → CH3CHCHN(CH2)CH2* + O*", "values": "as above"}, {"step": "CH3N(CH3)CH2C(CH3)O* → CH3N(CH3)CH2C(CH3)O(g)", "values": "as above"}, {"step": "CH3CHCHN(CH2)CH2* → CH2CHCHN(CH2)CH2* + H*", "values": "as above"}, {"step": "CH2CHCHN(CH2)CH2* → CH2NCH2* + CH2CHCH*", "values": "as above"}, {"step": "CH2NCH2* + H* → CH3NCH2*", "values": "as above"}, {"step": "CH2CHCH* + H* → CH3CHCH*", "values": "as above"}, {"step": "CH3CHCH* + H* → CH3CHCH2*", "values": "as above"}, {"step": "CH3CHCH2* → CH3CHCH2(g)", "values": "as above"}, {"step": "CH3NCH2* → CH3NCH2(g)", "values": "as above"}, {"step": "2 H* → H2*", "values": "as above"}, {"step": "H2* → H2(g)", "values": "as above"}, {"step": "Ni* → Ni(s)", "values": "as above"}, {"step": "2/3 NiSi2(s) → 1/3 Ni2Si(s) + Si*", "times": "2", "reaction_energy_eV": {"rev-vdW-DF2": 0.22, "r²SCAN+rVV10": 0.38, "optB88-vdW": 0.13, "RPBE": 0.14}}, {"step": "1/2 Ni(s) + Si* → 1/2 NiSi2(s)", "times": "2", "values": "as above"}]}, "by_thermodynamics": {"about": "Each reactant's most favourable overall reaction by itself or with the film, whatever its rate, among the calculated solids and this network's gases, by rev-vdW-DF2's free energy at 300 °C.", "Ni(dmap)2": {"reaction": "27/2 NiSi2(s) + Ni(dmap)2(g) → 1/2 Si3N4(s) + 29/2 NiSi(s) + SiO2(s) + 10 SiC(s) + 12 H2(g)", "electronic energy, and free energy at 200, 300 and 400 °C with each gas at 1 bar, in eV": {"rev-vdW-DF2": [-12.47, -20.58, -21.72, -22.88], "r²SCAN+rVV10": [-12.01, -20.13, -21.27, -22.43], "optB88-vdW": [-14.07, -22.19, -23.32, -24.49], "RPBE": [-8.52, -16.64, -17.78, -18.94]}, "agreement": "The functionals agree on the sign at 300 °C, where they differ by up to 5.54 eV, or 26% of its mean size."}, "SiH3N(CH3)2": {"reaction": "7/4 NiSi2(s) + SiH3N(CH3)2(g) → 1/4 Si3N4(s) + 7/4 NiSi(s) + 2 SiC(s) + 9/2 H2(g)", "electronic energy, and free energy at 200, 300 and 400 °C with each gas at 1 bar, in eV": {"rev-vdW-DF2": [-2.16, -4.37, -4.69, -5.01], "r²SCAN+rVV10": [-2.15, -4.36, -4.67, -5.0], "optB88-vdW": [-2.39, -4.6, -4.91, -5.24], "RPBE": [-0.97, -3.18, -3.5, -3.82]}, "agreement": "The functionals agree on the sign at 300 °C, where they differ by up to 1.41 eV, or 32% of its mean size."}}, "decomposition_in_the_gas": {"method": "Single points in Gaussian bases in our DFT code, on PBE0-D3(BJ) structures, for the single steps that a search with the learned potential OrbMol-v2 found likeliest. Saddles have transition-state theory's rates, and bonds that break without one a ceiling, from rejoining at every collision. The rates are for 10 Pa of the vapour in 100 Pa of N2, and are forward ones alone, so less is lost where the products rejoin. Surfaces, chains and routes of several steps aren't counted, and can be far faster. Against 5 measured rates of silanes' and aluminium alkyls' eliminations at high pressure, the rates were off by a mean factor of 18.1 in ωB97M-V, 19.8 in PBE0-D3(BJ) and 86.0 in r²SCAN-D4. As free-energy barriers, in ωB97M-V, 8 differences between them of over 0.2 eV (0.68 on average) were 29% off, and 100% had the right sign. So ωB97M-V missed our pass mark (tenfold, with differences under 50% off and 85% right in sign). No transition metal's rate was checked, nor the slowing at low pressure. These rates aren't in the simulation.", "Ni(dmap)2": {"fastest_at_400_°C": "Ni(dmap)2 → NiH(dmap) + CH3N(CH3)CH2C(CH3)O", "doubts": ["Some of these results are doubtful; see the notes after them."], "log10 of the calculated channels' forward rate per second at 200, 300 and 400 °C": {"ωB97M-V": [-4.7, -1.4, 0.9], "PBE0-D3(BJ)": [-3.3, -0.3, 1.9], "r²SCAN-D4": [-3.3, 0.2, 2.5], "ωB97M(2)": [-8.7, -3.2, 0.1], "CCSD(T)": [-6.8, -1.6, 0.8]}, "notes_on_the_results": {"doubts": ["The total lacks Ni(dmap)2 → Ni(dmap)(CH3) + CH3N(CH3)CH2CHO, which has no rate but may be faster.", "The fastest channel, Ni(dmap)2 → NiH(dmap) + CH3N(CH3)CH2C(CH3)O, needs a change of spin, so its real rate may be lower by many powers of ten.", "ωB97M-V's energy of Ni(dmap)2 → NiH(dmap) + CH3N(CH3)CH2C(CH3)O is 44 kJ/mol below CCSD(T)'s 293 (both electronic), so the main value is unsure.", "The energy of Ni(dmap)2 → NiH(dmap) + CH3N(CH3)CH2C(CH3)O by ωB97M(2) lies 49 kJ/mol outside the other functionals' 243 to 262 (all electronic). Either side may be wrong."]}}, "SiH3N(CH3)2": {"fastest_at_400_°C": "SiH3N(CH3)2 → SiHN(CH3)2 + H2", "log10 of the calculated channels' forward rate per second at 200, 300 and 400 °C": {"ωB97M-V": [-14.8, -9.8, -6.3], "PBE0-D3(BJ)": [-13.4, -8.7, -5.3], "r²SCAN-D4": [-12.9, -8.3, -4.9], "ωB97M(2)": [-15.8, -10.6, -7.0], "CCSD(T)": [-15.0, -10.0, -6.5]}}}}, "simulated_growth": {"about": "Simulated every 25 °C. Growth is the metal's atoms a nm² in the last cycle, and counts from 0.15. It's unlimited, as in chemical vapour deposition, if it's over 30 or if a dose of the precursor by itself still deposits over a quarter as much after 200 to 1,900 s of it, on the shared steps, which lack any traps or routes that this cycle's add. That deposit may then still be changing, by tenfold or more. What one reactant deposits otherwise is named at about that share, and etching is a net loss of the metal. Such rates assume an endless supply of gas. Self-limited growth needn't be saturated, since the cycle may clear the residues that stop a reactant by itself. A window is where growth is self-limited, the metal's share of the deposit is within 9 at.% of the film's, the precursor doesn't go on depositing with its residues, and no foreign solid is named. One is named only if it's favoured at the end of every dose (in unlimited growth, of the precursor's), among the elements and the incomplete set of compounds, nearly all binary, that were calculated. The face also has to hold over one atom a nm² of each of its foreign elements, even if only in whole ligands, so a solid may be favoured within a window too. Of several, the one that gains most for each of its atoms is named, though another may be more stable. All four functionals put every checked deposition from a halide, a carbonyl or RuO4 too far uphill, by about half of its enthalpy's mean size, so a lack of growth, or etching, may be false even where they agree.", "doubt": "Any metal from the precursor by itself grows at this compound face's rates, though it would soon cover the face, so such growth may be false. The precursor's carbon has no sink in the model's main runs, so any that stays shuts the face, and limits the growth by assumption. A lack of deposition by the precursor alone, or a window's upper end, is therefore no sign that it's stable. In the other limit, if its carbon can also become graphite with no barrier, which may be too easy, the precursor alone still stops up to 650 °C in rev-vdW-DF2. Other residues, or fragments that don't reach bare C, can still shut the face, so that is no sign of stability either. Near or below the simulated amounts of O*, DFT's layers rebuild the face or react, so their saturation is unsure, and a real face may go on reacting.", "rev-vdW-DF2": {"outcomes": {"50 to 575 °C": "no growth of NiSi2, with solid SiO2 favoured", "600 to 650 °C": "unlimited growth, with solid SiO2 favoured"}, "°C": [100, 150, 200, 250, 300, 350, 400], "Ni in a cycle": [0, 0, 0, 0.0078, 0, 0, 0], "Si in a cycle": [0, 0, 0, 0.016, 0, 0, 0], "Ni from the precursor alone, with no sink for its carbon": [0, 0, 0, 0.021, 0, 0, 0.005], "Ni from the precursor alone, if its residues can form solids, and its carbon graphite, with no barrier": [0, 0, 0, 0.021, 0, 0, 0], "still_changing_in_the_last_cycle": "250 °C", "earlier_cycles_that_did_grow_where_the_last_doesn't,_if_ten_or_more": {"250 °C": 18, "275 °C": 14, "300 °C": 12}, "C left in broken ligands by its first dose": [6.4, 12, 17, 12, 6.0, 2.5, 0.86], "at_400_°C_where_the_cycles_give_no_growth": {"left_on_each_nm2": {"Si*": 16, "O*": 11}, "most_limiting_step": "None was confirmed. Making CH2CHCH* → C2H2* + CH2* ten times faster both ways raises the growth a few cycles later from 0.00033 to 0.00069, the most of 31 tried that pile up no residue, but that gain fades. Over the last 20 of 200 more cycles the mean growth is 0.00025 with that haste, and 0.00021 without. No other step was followed so long."}}, "r²SCAN+rVV10": {"outcomes": {"50 to 625 °C": "no growth of NiSi2, with solid SiO2 favoured", "650 °C": "unlimited growth, with solid SiO2 favoured"}, "°C": [100, 150, 200, 250, 300, 350, 400], "Ni in a cycle": [0, 0, 0, 0.0063, 0, 0, 0], "Si in a cycle": [0.01, 0, 0, 0.013, 0.0098, 0, 0], "Ni from the precursor alone, with no sink for its carbon": [0, 0, 0, 0, 0.024, 0, 0], "Ni from the precursor alone, if its residues can form solids, and its carbon graphite, with no barrier": [0, 0, 0, 0, 0.024, 0, 0], "still_changing_in_the_last_cycle": "275 to 300 °C", "earlier_cycles_that_did_grow_where_the_last_doesn't,_if_ten_or_more": {"300 °C": 22, "325 °C": 13, "350 °C": 11}, "C left in broken ligands by its first dose": [8.9, 10, 20, 19, 16, 5.8, 2.7], "at_400_°C_where_the_cycles_give_no_growth": {"left_on_each_nm2": {"Si*": 16, "O*": 11}, "most_limiting_step": "None was found within a few cycles, but making OH* + H* → H2O* ten times faster both ways helps later. Over the last 20 of 200 more cycles the mean growth is 0.00088 with that haste, and 7.8e-05 without. No other step was followed so long."}}, "optB88-vdW": {"outcomes": {"50 to 550 °C": "no growth of NiSi2, with solid SiO2 favoured", "575 to 650 °C": "unlimited growth, with solid SiO2 favoured"}, "°C": [100, 150, 200, 250, 300, 350, 400], "Ni in a cycle": [0, 0, 0, 0, 0, 0, 0], "Si in a cycle": [0.038, 0, 0, 0.0054, 0, 0, 0], "Ni from the precursor alone, with no sink for its carbon": [0, 0, 0, 0.027, 0.013, 0.014, 0.019], "Ni from the precursor alone, if its residues can form solids, and its carbon graphite, with no barrier": [0, 0, 0, 0.027, 0.013, 0.014, 0.019], "still_changing_in_the_last_cycle": "125 and 225 to 250 °C", "earlier_cycles_that_did_grow_where_the_last_doesn't,_if_ten_or_more": {"250 °C": 18, "275 °C": 14, "300 °C": 11}, "C left in broken ligands by its first dose": [6.4, 16, 20, 18, 7.1, 6.2, 3.5], "at_400_°C_where_the_cycles_give_no_growth": {"left_on_each_nm2": {"Si*": 16, "O*": 11}, "most_limiting_step": "C* + O* → CO*, in the dose and purge of SiH3N(CH3)2. Its barrier on the bare face is 0.96 eV. Made ten times faster both ways, it raises the growth a few cycles later from 0.00049 to 0.00097, the most of 30 tried that pile up no residue. Over the last 20 of 200 more cycles the mean growth is 0.00065 with that haste, and 0.00033 without."}}, "RPBE": {"outcomes": {"50 to 650 °C": "no growth of NiSi2"}, "°C": [100, 150, 200, 250, 300, 350, 400], "Ni in a cycle": [0, 0, 0, 0, 0, 0, 0], "Si in a cycle": [0, 0, 0, 0, 0, 0, 0], "Ni from the precursor alone, with no sink for its carbon": [0, 0, 0, 0, 0, 0, 0], "Ni from the precursor alone, if its residues can form solids, and its carbon graphite, with no barrier": [0, 0, 0, 0, 0, 0, 0], "C left in broken ligands by its first dose": [0, 0, 0, 0, 0, 0, 0], "at_400_°C_where_the_cycles_give_no_growth": {"left_on_each_nm2": {"Si*": 1.5}, "most_limiting_step": "Ni(dmap)2* → Ni(CH3N(CH3)CH2C(CH3)O)(dmap)* + H*, in the dose and purge of Ni(dmap)2. Its barrier on the bare face is 0.69 eV. Made ten times faster both ways, it raises the growth a few cycles later from 5.8e-05 to 0.00057, the most of 25 tried that pile up no residue. Over the last 20 of 200 more cycles the mean growth is 0.00053 with that haste, and 5.8e-05 without."}}, "rev-vdW-DF2, if every adsorbate crowds every other": {"50 to 525 °C": "no growth of NiSi2, with solid SiO2 favoured", "550 to 650 °C": "self-limited growth, with solid SiO2 favoured"}}, "one_simulated_cycle": {"about": "Cycle 100 of rev-vdW-DF2's simulation at 400 °C, on each nm². Only the largest amounts are given.", "doses": [{"dose": "Ni(dmap)2", "gases_given_off_less_taken_up": {}, "left_after_its_purge": {"Si*": 16, "O*": 11}, "change_in_solids": {}}, {"dose": "SiH3N(CH3)2", "gases_given_off_less_taken_up": {}, "left_after_its_purge": {"Si*": 16, "O*": 11}, "change_in_solids": {}}]}, "simulated_window_up_to_400_°C": {"rev-vdW-DF2": "none", "r²SCAN+rVV10": "none", "optB88-vdW": "none", "RPBE": "none", "agreement": "No functional has one.", "rev-vdW-DF2, if every adsorbate crowds every other": "none"}}